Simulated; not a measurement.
{"formula": "Ba2Pt2In", "space_group": "Immm", "property": "orbital make-up of the electronic states", "method": {"name": "r²SCAN, with Löwdin's projections of the states", "program": "our DFT code", "known_error": "In our tests on 61 crystals, our DFT code and VASP agreed within 0.05 eV on a centre and 1 point on a share nine times in ten, but another choice of orbitals often changes a share by 10 to 60% of itself, and typically moves a centre by 0.1 eV, or by 0.3 for an early metal's d and 0.7 for a metal's p."}, "notes": ["Our DFT code projects the states on free atoms' orbitals, made orthogonal by Löwdin's method, and our own script averages over energy, so counts and shares are approximate.", "A shell's centre is the mean energy of the middle 80% of its filled states, over all its element's atoms, and its marks are the means around their 10% and 90% points. Its count includes its share of the bonds, so a formally empty shell has one too.", "Energies are from the Fermi level, and states are counted down to −12 eV, or −17 for Ba 5p, In 5s and In 5p. A shell may have gaps between its marks, so its centre is a mean and needn't be a level. Weight in a distant band can pull a mark far out, and the centre too.", "Densities of states are of both spins, and are converged to about 5%, except beside narrow peaks and in dips. Those at the Fermi level are averaged over about 0.1 eV, so beside a steep edge they take in its tail.", "The rest of the states lies in shells that aren't named, such as most elements' outer s, or in no orbital, as between the atoms. Most metals' empty p shells aren't projected on, so their neighbours' counts and shares take in part of that weight.", "The empty d shell of Ba is projected on for the shares, and not for the counts.", "The d shell of Ba is wide enough to take in part of the neighbours' states, so its weight at the Fermi level can be too high.", "These states are calculated without spin–orbit coupling, which would split Ba 5p, In 5p and Pt 5d."], "caution": "The crystal's structure or ground state is in some doubt; see the notes after the results.", "structure": {"cell": {"a": 4.594, "b": 6.022, "c": 10.034}, "sites": [["Ba", "4i", 0, 0, 0.3024], ["Pt", "4g", 0, 0.2662, 0], ["In", "2b", 0, 0.5, 0.5]], "relaxed_in": "r²SCAN", "starting_structure": "a calculated one from the Alexandria database"}, "values": {"filled_shells": {"Ba 5p": {"electrons_per_atom": 6.0, "centre_eV": -13.81, "lower_mark_eV": -14.3, "upper_mark_eV": -13.3}, "Pt 5d": {"electrons_per_atom": 9.3, "centre_eV": -2.87, "lower_mark_eV": -3.9, "upper_mark_eV": -1.8}, "In 5s": {"electrons_per_atom": 1.5, "centre_eV": -5.57, "lower_mark_eV": -7.0, "upper_mark_eV": -1.3}, "In 5p": {"electrons_per_atom": 2.5, "centre_eV": -2.33, "lower_mark_eV": -6.6, "upper_mark_eV": -0.2}}, "states_at_the_fermi_level_per_eV_per_atom": 0.58, "mean_states_per_eV_per_atom_in_ranges_from_the_fermi_level": {"−1.5 to 0 eV": 0.43, "−0.3 to 0 eV": 0.62, "0 to 0.3 eV": 0.58, "0 to 1.5 eV": 0.63}, "shares_at_the_fermi_level_percent": {"Ba 5d": 35, "In 5p": 29, "Pt 5d": 19, "In 5s": 2, "the rest": 15}, "states_at_the_fermi_level_per_eV_per_atom_of_its_element": {"Ba 5d": 0.51, "Pt 5d": 0.28, "In 5s": 0.056, "In 5p": 0.83}}, "ground_state": {"method": "r²SCAN", "program": "our DFT code", "energy_above_hull_meV_per_atom": 63, "magnetic_order": "ferromagnetic", "kind_of_order_is_decided_in_this_method": false}, "notes_on_the_results": {"notes": ["Within 1.5 eV of the Fermi level the density of states, per eV and atom and averaged over about 0.1 eV, is highest (0.86) at +1.15 eV. Within 1.5 eV of the Fermi level it is lowest (0.28) at −1.05 eV.", "The remaining notes are on the crystal's structure and ground state.", "Another structure of this formula, one built by analogy with a form of Sr₂Pt₂In, in space group C2/c, lies 57 meV per atom below the crystal.", "The magnetic order is undecided, since the lowest states are too close to rank with confidence. DFT often gives a metal weak moments that the real one lacks, so this one's may not be real."]}, "run_times": {"this_property": ["Our DFT code, r²SCAN single point with density of states, 4 runs (5 atoms, 16×16×16 k-mesh for the density of states, spin-polarised): from 70 s to 91 s (both of those: 9×9×9 k-mesh) on 16 vCPUs, summing to 5.2 min.", "Of these, the runs added for the analysis of the shells (methods run: r²SCAN) used 38 vCPU-minutes.", "Of these, the runs added for the analysis of the Fermi level (methods run: r²SCAN) used 45 vCPU-minutes.", "A calculation may also rest on runs that weren't added for it."]}}